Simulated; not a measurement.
{"formula": "Ba2MnZrS5", "space_group": "Cmc2_1", "property": "refractive index and optical absorption", "method": {"name": "r²SCAN+rVV10 by independent particles, moved to HSE06's gap, without excitons, local fields, phonons or spin–orbit coupling", "program": "dft", "known_error": "We have no test on magnets, and in our tests on 54 other crystals with direct gaps over 1.2 eV, it missed the refractive index measured below the gap by 3% on average."}, "notes": ["In a magnet one shift for all transitions is crude, and those within an ion's own shell, which colour many such crystals, are missing.", "The onsets share the error of HSE06's gap. In our tests on eight chalcogenides of divalent manganese, HSE06 missed the measured gap by 0.3 eV on average, and was about 1 eV too narrow in the one oxide.", "The remaining notes are on the crystal's structure and ground state.", "Without a U, the gap in r²SCAN+rVV10 of a compound with moments on an open d shell can be several times too narrow.", "r²SCAN+rVV10 can choose the wrong magnetic order, or give one to a crystal that really has none."], "caution": "Some of these results are doubtful; see the notes after them.", "structure": {"cell": {"a": 4.003, "b": 17.737, "c": 12.677}, "sites": [["Ba", "4a", 0, 0.1101, 0], ["Ba", "4a", 0, 0.1279, 0.3745], ["Mn", "4a", 0, 0.4409, 0.2395], ["Zr", "4a", 0, 0.2081, 0.6681], ["S", "4a", 0, 0.0614, 0.6382], ["S", "4a", 0, 0.2867, 0.0357], ["S", "4a", 0, 0.3079, 0.3062], ["S", "4a", 0, 0.3472, 0.6835], ["S", "4a", 0, 0.5004, 0.4025]], "relaxed_in": "r²SCAN+rVV10", "starting_structure": "a calculated one from the Alexandria database"}, "values": {"refractive_index_at_long_wavelengths": 2.46, "electronic_permittivity": 6.05, "refractive_index_at_589_nm": 2.69, "refractive_index_at_589_nm_by_polarisation": {"along a": 2.77, "along b": 2.77, "along c": 2.53}, "birefringence_at_long_wavelengths": 0.16, "birefringence_at_589_nm": 0.246, "abbe_number": null, "onset_of_direct_absorption_at_1_per_μm_eV": 2.1, "onset_above_band_gap_eV": 0.42, "onset_of_direct_absorption_at_10_per_μm_eV": 2.99, "direct_absorption_at_589_nm_per_μm": 1.0, "efficiency_of_an_ideal_solar_cell_0.5_μm_thick_by_direct_absorption_percent": 17.4}, "ground_state": {"method": "r²SCAN+rVV10", "program": "dft", "energy_above_hull_meV_per_atom": 30, "magnetic_order": "antiferromagnetic"}, "notes_on_the_results": {"notes": ["Every transition is moved up by 0.74 eV, which makes the least direct gap 1.75 eV, as in HSE06. The band gap in HSE06 is 1.67 eV, and without phonons nothing is absorbed between the two.", "The transition across r²SCAN+rVV10's least direct gap is forbidden or nearly so: its Kane energy 2|p|²/m is under 0.01 eV. The first transition at that point whose mean Kane energy is 1 eV or more lies 1.73 eV higher.", "Direct absorption that is under 1 per μm, but can still matter in a thick piece, begins at the least direct gap of 1.75 eV.", "Some polarisation reaches 1 per μm at 1.93 eV, and at 2.55 eV all of them do, a spread of 0.62 eV. By axis, it is first reached at 1.93 eV along a, 2.16 eV along b and 2.55 eV along c. In between, the strongest absorption falls back to 1.3 per μm, at 2.39 eV.", "Up to 9 eV, the mean ε₂, smoothed, has peaks of 3.8 at 3.2 eV, 6.5 at 4.1 eV and 7.1 at 7.8 eV.", "Light of 589 nm lies above the direct gap, so the index there is the real part of a complex one, which we haven't tested and which can change fast with the wavelength. The mean index rises by 0.2973 from 656 to 486 nm, for an Abbe number of 5.7, which doesn't count, since the crystal absorbs at or near those wavelengths.", "Sunlight (AM1.5G) offers 23.3 mA/cm² above the band gap of 1.67 eV, of which a film 500 nm thick on a mirror, with no reflection at its front, absorbs 13.9 by direct transitions. With only the radiative loss of a perfect absorber with that gap, a film's efficiency would be 17.4%.", "The order of its spins splits polarisations that the given structure makes alike, so the spread of the onsets is unsure, and the birefringence may owe something to that order."]}, "run_times": {"this_property": ["HSE06 single point with band energies (36 atoms, 8 k-points, bands at 4 k-points, spin-polarised): 2.4 min on 32 vCPUs (AMD EPYC).", "r²SCAN+rVV10 single point with independent-particle optics, 2 runs (36 atoms, 48 k-points, spin-polarised): 3.3 min (1 k-point for the optics, 133 empty bands) and 95 min (243 empty bands) on 16 vCPUs (AMD EPYC).", "Together these used 27 vCPU-hours."]}}